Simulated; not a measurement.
{"defect": "C in place of Si (an antisite)", "place": "3.5 Å into the 4H-SiC from interface 2, the C face, (000-1), of 4H-SiC under Al₂O₃", "stack": "Al₂O₃ on 4H-SiC(0001)", "series": ["C on the Si site of 4H-SiC in a stack of Al₂O₃ on 4H-SiC(0001), by its depth at interface 2, the C face, (000-1), of 4H-SiC under Al₂O₃"], "model": "The clean cell has 285 atoms and is 11.1 × 11.1 Å in the plane. It repeats 12 Å of 4H-SiC and 12 Å of amorphous Al₂O₃, with no vacuum. The cell is a periodic stack of 12 Å of 4H-SiC(0001), at its own r²SCAN lattice in the plane, and 12 Å of amorphous Al₂O₃, of about 3.1 g/cm³. The channel's two faces have 13 Si–O, 7 C–Al, 6 C–O, 2 C–H and 2 Si–H bonds. The film has just enough oxygen to close every shell. The learned potentials NEP89 and PET-MAD melted the film and cooled it over about 90 ps, with restraints that kept the faces' chosen bonds, the layers and a small dipole, and kept it from crystallising. It was chosen from several such quenches for a clean gap and a weak field in the channel, in r²SCAN. r²SCAN made and undid 12 defects in it, to let it settle, and relaxed its atoms and its period. A real interface has many local structures, and this is only one model. The disorder of so small a cell leaves a built-in field of about 0.9 V/nm in the film, in HSE06, which shifts its levels with depth.", "method": "Plane-wave PAW DFT in our DFT code, with waves that fade out about a cutoff of 510 eV and end at 561, the one k-point (¼, ¼, ¼) and 0.01 eV of Gaussian smearing. The meta-GGA r²SCAN and the screened hybrid HSE06 each relaxed all the atoms, at a fixed lattice. The learned potential PET-MAD, which knows no charge, relaxed 50 starts near this site and proposed 12 forms. Rough neutral single points, and then the relaxed states' orbitals, suggested which charges could be stable with the Fermi level between about -0.2 and 3.2 eV on HSE06's scale below. No charge past ±4 was tried, nor past ±2 in a cell that differs from the clean one only by an O atom or an added H. r²SCAN relaxed the likeliest forms, and some that were built by rule, with the charge +2, +1, 0, −1 or −2. In each charge that it held, it also relaxed any new form among the lowest two that another learned potential found from those forms and 32 or more distortions. That search had two rounds, whose starts and forms are counted together, repeats included. The second had more and other distortions, and handed up to twice as many forms to r²SCAN. In the end each charge's Gaussian was moved across the layers from the defect's centre, by its fitted dipole over that charge and by 4 Å at most. The dipole was fitted again there, and that correction is the one used unless it gave a lower energy. The forms were then ranked again. HSE06 relaxed the lowest of them and further starts, with the charge +2, +1, 0, −1 or −2. Each charge's lowest state was then solved again, in every functional, with a free spin and a search for lower electronic states. A charge counts only if it stays at the defect. Its periodic images are removed by this study's own solution of Komsa and Pasquarello's model, with a Gaussian charge and a fitted dipole between layers of calculated permittivity, lined up at the far atoms. As a check, HSE06 relaxed each state again in a cell of twice the area, without that search. A layer's band edges are calculated apart, in the same functional on a k-mesh, and lined up by the potential at its inner atoms. They are the bulk material's, and lack a thin layer's confinement, though a monolayer's are those of the lone sheet. A crystal's have r²SCAN's shift from spin–orbit coupling, which nothing else has, and a glass's lie in the tails of its bands. No energy has vibrations or temperature.", "known_errors": "Against 10 measured levels of dangling bonds at Si and SiC under SiO₂, HSE06 was 0.58 eV off on average (28% of the gap). That failed our check, as it did no better between like cases than predicting no change. On Si its +1/0 levels were on average 0.31 eV too low (28%), and its 0/−1 levels 0.13 eV too high (12%). On SiC those of a C adatom over a second-layer C, which may not be the measured centre, were 2.01 eV too high (62%). On the hollow site, which was tried afterwards, its +1/0 level was 0.43 eV too low (13%), and its 0/−1 level 0.92 eV too high (28%). Against 46 measured levels of main-group defects in bulk crystals, placed in the middle of such stacks' channels, HSE06 gave a value for 43, and was 0.13 eV off on average (7% of the gap). That missed our marks, but beat predicting no change between like cases. Against 24 measured levels of transition metals placed likewise, HSE06 was 0.18 eV off on average (13% of the gap). That passed our check. Against 9 measured levels in insulators, which are less surely assigned, HSE06 gave a value for 7, and was 0.54 eV off on average (8% of the insulator's calculated gap), mostly too low. That missed our marks, but beat predicting no change between like cases. Against 36 measured valence offsets at insulators, HSE06 was 0.73 eV off on average (36% of their size), mostly too low. That missed our marks, but beat predicting no change between like cases. HSE06's isotropic hyperfine couplings were a median of 22% from 9 measured ones. That missed our marks, but beat predicting no change between like cases. This stack's HSE06 barrier for holes from 4H-SiC into amorphous Al₂O₃, at its (0001) face, is 0.25 eV (14%) under one laboratory's measurement. This stack's HSE06 barrier for electrons from 4H-SiC into amorphous Al₂O₃, at its (0001) face, is 0.89 eV (57%) under one laboratory's measurement. A 4×4 k-mesh moved r²SCAN's formation energies of seven defects by up to 0.03 eV (about 1%) in a stack on Si that is 12 Å wide, and a Si vacancy's by 0.18 eV (about 5%) in one of 11 Å. The search for forms had one round unless the method says two, and it can miss a lower one, above all in a glass. After one round, a harder search put some charge over 0.1 eV lower in r²SCAN in 18 of 70 random defects, by 0.55 eV on average (19% of those formation energies) and up to 1.3. After two, a third round did so in 8 of 50 others, by 0.47 eV on average (23% of those formation energies) and up to 1.0. A state with fewer than two unpaired electrons had our DFT code's light search for lower electronic states, and its standard one lowered none of 180 such states. In 139 defects, VASP's r²SCAN levels on the same structures differed by 0.02 eV on average (0.8% of the first layer's HSE06 gap).", "notes": ["In HSE06's charge −1 and −2 the stack has rebonded well beyond the defect, and an atom over 5 Å away has moved by over 1 Å. Its energy and levels include that rearrangement.", "A cell of twice the area moves HSE06's energy of charge −1 by -0.16 eV and −2 by -0.24 eV, so the values aren't converged to better than that.", "In HSE06 the conduction band of amorphous Al₂O₃ reaches into the gap of 4H-SiC, to 2.92 eV, so a level or a Fermi level over that lies in that band.", "At a level outside the gap of 4H-SiC, one of the two charges would in time give its carrier to those bands. It stays at the defect here, since this thin cell's gap is wider or its own atoms hold it."], "conventions": "Edges, levels and orbitals count from each functional's own valence edge of 4H-SiC, where that layer comes nearest to the defect. A formation energy has the Fermi level there, and exchanges atoms with graphite and Si. A solid element has its r²SCAN structure, a dense k-mesh, and no spin unless it's Cr, Mn, Fe, Co or Ni. Atoms keep their numbers in the clean stack. The near atoms' places count from the defect's centre, with z across the layers. Each is at its periodic image nearest that, so a bond may cross the cell's edge. An IAO charge is an atom's charge in our DFT code's intrinsic atomic orbitals. A distortion includes any shift of whole layers against each other, which so small a cell can exaggerate.", "the_site_in_the_clean_stack_in_HSE06": {"atoms": [{"atom": "Si54", "bonds_angstrom": ["C 1.896", "C 1.896", "C 1.901", "C 1.910"], "bond_angles_degrees": [107.6, 109.4, 109.6, 109.9, 110.1, 110.1], "iao_charge": 1.04}]}, "band_edges_eV": {"HSE06": {"4H-SiC": {"valence": 0.0, "conduction": 3.13}, "amorphous Al₂O₃": {"valence": -2.52, "conduction": 2.92}}, "HISS": {"4H-SiC": {"valence": 0.0, "conduction": 3.67}, "amorphous Al₂O₃": {"valence": -2.85, "conduction": 3.66}}, "TASK": {"4H-SiC": {"valence": 0.0, "conduction": 2.96}, "amorphous Al₂O₃": {"valence": -2.34, "conduction": 3.78}}, "r²SCAN": {"4H-SiC": {"valence": 0.0, "conduction": 2.6}, "amorphous Al₂O₃": {"valence": -2.08, "conduction": 2.29}}, "G₀W₀ from HSE06, in the bulk crystal, on HSE06's scale, with no like correction to the defect's levels": {"known_error": "G₀W₀'s edges aren't shown to be better than the hybrids'. It has no vertex terms or vibrations, its gap of Si is 1.41 eV, or 26% over the 1.12 measured at room temperature, and a start from r²SCAN made seven crystals' gaps 6 to 15% narrower.", "4H-SiC": {"valence": -0.68, "conduction": 3.01}}}, "lowest held charges as the Fermi level rises through the gap of 4H-SiC": {"HSE06": ["0", "−2 (with carriers in a trap beside the site)"], "HISS": ["0", "−2 (with carriers in a trap beside the site)"], "TASK": ["0", "−2 (with carriers in a trap beside the site)"], "r²SCAN": ["0", "−2 (with carriers in a trap beside the site)"]}, "to_add_to_HSE06's_formation_energies_eV": {"with Si from 4H-SiC that is in equilibrium with the element C": -0.55, "with C from 4H-SiC that is in equilibrium with the element Si": 0.55}, "charges_tried_and_not_held": {"HSE06": {"+2": "a hole lay in the stack's own filled states, wholly or in part"}, "r²SCAN": {"+2": "a hole lay in the stack's own filled states, wholly or in part"}}, "agreement_of_the_functionals": {"formation_energies_of_one_sign": "4 of 4"}, "run_times": ["r²SCAN relaxation in our DFT code, 30 runs (285 atoms): 49 to 635 s each on 16 vCPUs (AMD EPYC, AMD EPYC 9755, Intel Xeon).", "search of the defect's forms with the learned potential PET-MAD, 2 runs (285 atoms): 372 to 665 s each on 16 vCPUs (AMD EPYC).", "r²SCAN single point with a search for lower states in our DFT code, 6 runs (285 atoms): 80 to 460 s each on 16 vCPUs (AMD EPYC, Intel Xeon).", "r²SCAN rough single points on the proposed forms in our DFT code, 2 runs (285 atoms): 131 to 220 s each on 16 vCPUs (Intel Xeon).", "relaxations with a learned potential, and not DFT, 6 runs (285 atoms): 6 to 11 s each on one shared H100.", "HSE06 relaxation in our DFT code, 6 runs (285 atoms): 197 to 1,066 s each on 16 vCPUs (AMD EPYC, Intel Xeon).", "HSE06 single point with a search for lower states in our DFT code (285 atoms): 33 s on one H200.", "HSE06 relaxation in our DFT code, 4 runs (285 to 570 atoms): 20 to 80 s each on one H100.", "HSE06 single point with a search for lower states in our DFT code, 7 runs (285 atoms): 495 to 1,650 s each on 32 vCPUs (AMD EPYC, Intel Xeon).", "HISS single point with a search for lower states in our DFT code, 4 runs (285 atoms): 420 to 916 s each on 32 vCPUs (AMD EPYC, Intel Xeon).", "HISS single point with a search for lower states in our DFT code (285 atoms): 75 s on one H200.", "TASK single point with a search for lower states in our DFT code, 5 runs (285 atoms): 85 to 349 s each on 16 vCPUs (AMD EPYC, Intel Xeon, Intel Xeon 6975P-C).", "HSE06 relaxation in our DFT code, 2 runs (570 atoms): 784 to 851 s each on 32 vCPUs (Intel Xeon)."]}